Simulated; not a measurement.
{"formula": "Cs2LaNdSe4", "space_group": "P2/m", "property": "refractive index and optical absorption", "method": {"name": "r²SCAN+rVV10 by independent particles, moved to HSE06's gap, without excitons, local fields, phonons or spin–orbit coupling", "program": "our DFT code", "known_error": "We have no test with 4f electrons held in the core, and in our tests on 54 other crystals with direct gaps over 1.2 eV, it missed the refractive index measured below the gap by 3% on average."}, "notes": ["The 4f electrons of Nd are held in the core, so every transition from or to them is missing, and the real crystal can absorb light below these onsets. r²SCAN+rVV10 misplaces the f levels of La, so the transitions from or to them are unreliable.", "The onsets share the error of HSE06's gap. In our tests on six semiconductors with 4f electrons in the core, HSE06's gap was narrower than the measured one, mostly an edge of absorption, by 0.35 eV on average and by up to 0.6.", "The remaining notes are on the crystal's structure and ground state.", "Nd is calculated as trivalent, with its 4f electrons held in the core, so their moment and levels are left out. Its PAW file is pslibrary's, regenerated with an added f projector that was set by agreement with VASP.", "The gap in r²SCAN+rVV10 is usually too narrow, but the 4f levels that are left out, above all Pr's and Tb's, can really lie inside a wide gap, and make the real one narrower still."], "values": {"refractive_index_at_long_wavelengths": 2.26, "electronic_permittivity": 5.12, "refractive_index_at_589_nm": 2.42, "refractive_index_at_589_nm_by_polarisation": {"perpendicular to the ab plane": 2.33, "along a": 2.46, "along b": 2.46}, "birefringence_at_long_wavelengths": 0.09, "birefringence_at_589_nm": 0.126, "abbe_number": null, "onset_of_direct_absorption_at_1_per_μm_eV": 3.08, "onset_above_band_gap_eV": 0.35, "onset_of_direct_absorption_at_10_per_μm_eV": 3.25, "direct_absorption_at_589_nm_per_μm": 0, "efficiency_of_an_ideal_solar_cell_0.5_μm_thick_by_direct_absorption_percent": 3.7}, "structure": {"cell": {"a": 7.625, "b": 4.402, "c": 8.711, "beta": 106.95}, "sites": [["Cs", "1a", 0, 0, 0], ["Cs", "1e", 0.5, 0.5, 0], ["La", "1f", 0, 0.5, 0.5], ["Nd", "1g", 0.5, 0, 0.5], ["Se", "2m", 0.235, 0, 0.6932], ["Se", "2n", 0.2729, 0.5, 0.3077]], "relaxed_in": "r²SCAN+rVV10", "starting_structure": "a calculated one from the Alexandria database"}, "ground_state": {"method": "r²SCAN+rVV10", "program": "our DFT code", "energy_above_hull_meV_per_atom": 2, "magnetic_order_without_4f_moments": "none"}, "notes_on_the_results": {"notes": ["Every transition is moved up by 0.46 eV, which makes the least direct gap 2.73 eV, as in HSE06. That is also its band gap, to within 0.02 eV.", "The transition across r²SCAN+rVV10's least direct gap, at Γ, is weak: its Kane energy 2|p|²/m is 0.03 eV, as a mean over polarisations. That is summed over the 2 transitions within about 0.03 eV of the lowest. The first transition at that point whose mean Kane energy is 1 eV or more lies 0.41 eV higher.", "Direct absorption that is under 1 per μm, but can still matter in a thick piece, begins at the least direct gap of 2.73 eV.", "The polarisations' onsets lie close together: their spread, from where one reaches 1 per μm to where all do, is 0.04 eV.", "Up to 10 eV, the mean ε₂, smoothed by 0.1 eV, has peaks of 5.6 at 3.9 eV and 8.8 at 6.9 eV.", "The mean index rises by 0.1470 from 656 to 486 nm, for an Abbe number of 9.6, which doesn't count, since the crystal absorbs at or near those wavelengths.", "Sunlight (AM1.5G) offers 3.8 mA/cm² above the band gap of 2.72 eV, of which a film 500 nm thick on a mirror, with no reflection at its front, absorbs 1.7. With only the radiative loss of a perfect absorber with that gap, a film's efficiency would be 3.7%."]}, "run_times": {"this_property": ["Our DFT code, HSE06 single point with band energies (8 atoms, 45 k-points, bands at 6 k-points): 2.5 min on 16 vCPUs (Intel Xeon).", "Our DFT code, r²SCAN+rVV10 single point with independent-particle optics (8 atoms, 72 k-points, 36-point k-mesh for the optics, 118 bands, k·p interpolation between the k-points): 90 s on 4 vCPUs (Intel Xeon).", "Our DFT code, r²SCAN+rVV10 single point with independent-particle optics (8 atoms, 72 k-points, 1 k-point for the optics, 34 empty bands): 43 s on 4 vCPUs (Intel Xeon).", "Together these used 49 vCPU-minutes."]}}